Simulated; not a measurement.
{"formula": "Zn3In", "space_group": "Cmcm", "property": "optical response and colour of a metal", "method": {"name": "r²SCAN", "program": "dft", "known_error": "In our tests on 21 metals, its reflectance near 633 nm missed the measured one by 4 percentage points in the median, but by 19 to 28 in copper, TiN and AuAl₂, and in an earlier test by 38 in VN."}, "notes": ["The spectrum is that of independent particles, without local fields or spin–orbit coupling. The free electrons' damping isn't calculated, but taken as 0.1 eV. The transitions between bands are smeared by 0.1 eV, and their lifetimes, which would smooth peaks and dips, are left out.", "A reflectance is a flat surface's at normal incidence, and the colour is that of its mirror reflection in daylight. They and ε are means over polarisations. The film is free-standing and has that mean ε, and the sunlight is AM1.5G. The sphere is far smaller than the wavelength, and a value for a range is a mean over photon energy. The dip is the lowest clear local minimum from 390 to 750 nm, and its place is only rough.", "The lowest plasmon is taken as the first energy at which ε₁ rises through zero with an ε₂ under 2, or under 5 if that zero is sharp. The strongest peak of energy loss can lie far higher. Over 8 eV ε₁ often grazes zero, so the plasmon can be many eV wide, and another zero could have counted. Its energy hasn't been tested against measurement."], "caution": "The crystal's structure or ground state is in some doubt; see the notes after the results.", "values": {"unscreened_plasma_energy_of_free_electrons_eV": 8.53, "least_unscreened_plasma_energy_over_polarisations_eV": 7.6, "polarisation_of_plasmon_and_onset": "along b", "lowest_plasmon_eV": 11.54, "interband_onset_eV": null, "reflectance_percent": {"450 nm": 87, "550 nm": 86, "633 nm": 83, "650 nm": 82}, "permittivity_at_633_nm": {"ε1": -42, "ε2": 40}, "dip_in_reflectance": {"wavelength_nm": 740, "reflectance_percent": 77}, "interband_ε2": {"0.5 eV": 112, "0.75 eV": 78, "1 eV": 56, "1.25 eV": 47, "1.5 eV": 41, "2 eV": 36, "3 eV": 7.3, "5 eV": 1.2}, "plasmonic_quality_−ε1/ε2_at_633_nm": 1.0, "colour_CIELAB": {"L*": 94, "a*": -1, "b*": -1, "C*": 2}, "sunlight_absorbed_by_an_opaque_piece_percent": 16, "daylight_through_a_10_nm_film_percent": 8, "width_of_hyperbolic_range_eV": 0.0, "absorption_of_a_small_sphere_in_water_um2_per_um3": {"400 to 700 nm": 4.0, "700 to 1350 nm": 1.9}, "mean_interband_ε2_from_800_to_2500_nm": 62}, "structure": {"cell": {"a": 5.252, "b": 12.669, "c": 4.238}, "sites": [["Zn", "4c", 0, 0.1169, 0.25], ["Zn", "8g", 0.2404, 0.4289, 0.25], ["In", "4c", 0, 0.7037, 0.25]], "relaxed_in": "r²SCAN", "starting_structure": "a calculated one from the Alexandria database"}, "ground_state": {"method": "r²SCAN", "program": "dft", "energy_above_hull_meV_per_atom": 75, "magnetic_order": "none"}, "notes_on_the_results": {"notes": ["The free electrons' plasma energy is 8.53 eV (7.6 along a, 9.2 along b and 8.8 along c). The plasmon is given for light polarised along b, where the crystal conducts best. With the transitions between bands, the lowest plasmon lies at 11.54 eV, where that polarisation's ε₁ rises through zero and ε₂, with the free electrons' part, is 0.52.", "For light polarised along b, the ε₂ of the transitions between bands is already over 1 at 0.3 eV, the lowest energy that is looked at, so no onset is given. A clear window, in which it stays under 1 just above the plasmon, is looked for only where the plasmon lies under 5 eV.", "At 633 nm, depending on the polarisation, it reflects 83% along a, 88% along b and 79% along c, a contrast of 10 points by the unrounded values.", "The absorption of a small sphere of it in water has no strong, clear peak between 0.5 and 5 eV, but rises to 60 μm² per μm³ by 5 eV. The sphere's plasmon needs ε₁ near −3.5 and a small ε₂.", "The remaining notes are on the crystal's structure and ground state.", "Started from a learned potential's guess instead, DFT relaxes the crystal into another form, with space group Cmcm and 18.65 Å³ per atom, which is 8 meV per atom lower, and which the energy above the hull doesn't count.", "Learned potentials relaxed some other structures of this formula and put them higher, and DFT didn't calculate them, so one may still be lower."]}, "run_times": {"this_property": ["r²SCAN single point with independent-particle optics (8 atoms, 400 k-points, 100-point k-mesh for the optics, 93 bands, k·p interpolation between the k-points): 2.3 min on 4 vCPUs (AMD EPYC)."]}}